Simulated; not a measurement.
{"formula": "Ba4Sb2SiSe11", "space_group": "Cmc2_1", "property": "Bader charges", "method": {"name": "r²SCAN+rVV10, with Bader's analysis of the density", "program": "our DFT code", "known_error": "In our tests on over 100 crystals, our DFT code's and VASP's mean charges of an element differed by 0.01 e in the median, and by about 0.3 e at most, in perchlorates, where our DFT code's match a calculation with all the electrons."}, "notes": ["Sites are numbered by element in the order of the structure's list, and are given only where an element's atoms differ by 0.05 e or more.", "A Bader charge is not an oxidation state: in a salt it's usually smaller, and in an alloy it also counts how the atoms share the space.", "Our own script averages the atoms' charges, and gives any maximum of the density on a bond between two like atoms of a non-metal or metalloid to those atoms.", "The values leave out spin–orbit coupling.", "The remaining notes are on the crystal's structure and ground state.", "The gap in r²SCAN+rVV10 is typically 20 to 30% too narrow, by our tests."], "values": {"mean_charges_e": {"Ba": 1.49, "Sb": 0.95, "Si": 2.22, "Se": -0.91}, "charges_of_unlike_sites_e": {"Sb1": 0.92, "Sb2": 0.98, "Se1": -0.69, "Se2": -0.23, "Se3": -0.66, "Se4": -1.02, "Se5": -0.99, "Se6": -1.28, "Se7": -1.3, "Se8": -1.06, "Se9": -0.88}, "mean_basin_volumes_Å3": {"Ba": 27.5, "Sb": 24.7, "Si": 8.0, "Se": 33.0}}, "structure": {"cell": {"a": 9.426, "b": 25.614, "c": 8.781}, "sites": [["Ba", "8b", 0.2456, 0.0384, 0], ["Ba", "8b", 0.247, 0.2904, 0.2633], ["Sb", "4a", 0, 0.1489, 0.3315], ["Sb", "4a", 0, 0.3551, 0.8311], ["Si", "4a", 0, 0.4206, 0.1725], ["Se", "4a", 0, 0.0299, 0.2838], ["Se", "4a", 0, 0.0538, 0.6553], ["Se", "4a", 0, 0.1162, 0.8557], ["Se", "4a", 0, 0.2335, 0.4911], ["Se", "4a", 0, 0.268, 0.9726], ["Se", "4a", 0, 0.3753, 0.3922], ["Se", "4a", 0, 0.4941, 0.7445], ["Se", "8b", 0.191, 0.4003, 0.0245], ["Se", "8b", 0.2179, 0.164, 0.1578]], "relaxed_in": "r²SCAN+rVV10", "starting_structure": "a calculated one from the Materials Project"}, "ground_state": {"method": "r²SCAN+rVV10", "program": "our DFT code", "energy_above_hull_meV_per_atom": 0, "magnetic_order": "none"}, "run_times": {"this_property": ["Our DFT code, r²SCAN+rVV10 single point with Bader charges (36 atoms, 36 k-points): 65 s on 16 vCPUs (AMD EPYC)."]}}